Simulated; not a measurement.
{"material": "TiAl(101) on HfSi(111) (FeB structure)", "family": "metal films on ceramics with which they would react", "design": {"metal": "TiAl(101)", "substrate": "HfSi(111)"}, "interface": "TiAl(101) on HfSi(111) (FeB structure)", "metal_structure": "L1₀", "model": "A clean film on a clean face, at 0 K. It is strained to a common cell with at least six of its atoms to a layer, and never to a smaller one or a multiple of that, even where the two lattices match, so it usually meets the face at many different sites. The work of adhesion is the work to part them, or twice the metal's surface energy if that is less. The contact angle follows from it by the Young–Dupré equation.", "method": "r²SCAN+rVV10 with PAW at 450 eV, in the DFT code. The learned potential PET-MAD searched for the face's reconstruction and the film's placing, and DFT relaxed the lowest that it found, with the ceramic's lower half held and the film's outer layers rigid. There is no dipole correction. Each material's crystal and surface energy, and an insulator's band edges, were calculated once beforehand, and aren't among this design's timed runs.", "check_against_measurements": {"summary": "This method failed its check. On 45 pairs that would react, changes in the work of adhesion were 1.3 J/m² from those of liquid drops, mostly read at second hand, where 0.45 was allowed and predicting none gives 0.94. Under half of the large changes had the right sign. The drops' works were divided by 0.78, for temperature. A real drop lies on the products of its reaction, while this film lies on the unreacted crystal. The angle was not scored, and the height and any barrier are unchecked.", "properties": {}}, "warnings": ["The film is perfectly ordered, and none of its elements is let gather at a face. Its contact angle is only formal."], "work_of_adhesion_J_per_m2": 3.04, "work_to_part_J_per_m2": 3.04, "work_to_part_before_sides_relax_J_per_m2": 3.58, "work_to_part_by_PET_MAD_J_per_m2": 2.67, "given_back_as_sides_relax_J_per_m2": {"film": 0.39, "ceramic": 0.15}, "contact_angle_degrees": 61, "metal_surface_energy_J_per_m2": 2.05, "ceramic_surface_energy_mean_of_both_faces_J_per_m2": 2.16, "first_layer_above_highest_ceramic_atom_angstrom": 1.61, "first_layer_to_nearest_ceramic_atom": {"Al–Si": {"least_angstrom": 2.35, "mean_angstrom": 2.82, "film_atoms": 10, "film_atoms_near_the_least": 4, "near_means_within_angstrom": 0.35}, "Al–Hf": {"least_angstrom": 2.73, "mean_angstrom": 3.03, "film_atoms": 10, "film_atoms_near_the_least": 6, "near_means_within_angstrom": 0.35}, "Ti–Si": {"least_angstrom": 2.4, "mean_angstrom": 2.56, "film_atoms": 10, "film_atoms_near_the_least": 10, "near_means_within_angstrom": 0.35}, "Ti–Hf": {"least_angstrom": 2.78, "mean_angstrom": 3.03, "film_atoms": 10, "film_atoms_near_the_least": 8, "near_means_within_angstrom": 0.35}}, "in_the_top_angstrom_of_a_cell_of_the_bare_face": "2 Si and 1 Hf", "area_angstrom2": 144.7, "film_principal_strains": [0.0584, -0.0123], "angle_as_laid_between_film_shortest_in_plane_bond_and_face_shortest_repeat_degrees": 32.3, "k_mesh": [3, 2, 1], "crystals": ["HfSi is indexed in Pnma, with a = 6.851 Å, b = 3.763 Å, c = 5.215 Å, as DFT relaxed it. It started from the Crystallography Open Database's entry 1538648, which PET-MAD relaxed first.", "TiAl is indexed in P4/mmm, with a = 2.806 Å, c = 4.057 Å, as DFT relaxed it. It started from the Materials Project's entry mp-1953, which PET-MAD relaxed first."], "structure_relaxed_by_PET_MAD": {"cell_angstrom": [[-7.817, 0.0, 0.0], [-2.382, -18.512, 0.0], [0.0, 0.0, 27.33]], "elements": ["Si", "Si", "Si", "Hf", "Hf", "Hf", "Si", "Si", "Si", "Hf", "Hf", "Hf", "Hf", "Hf", "Hf", "Si", "Si", "Si", "Hf", "Hf", "Hf", "Si", "Si", "Si", "Si", "Si", "Si", "Hf", "Hf", "Hf", "Si", "Si", "Si", "Hf", "Hf", "Hf", "Hf", "Hf", "Hf", "Si", "Si", "Si", "Hf", "Hf", "Hf", "Si", "Si", "Si", "Si", "Si", "Si", "Hf", "Hf", "Hf", "Si", "Si", "Si", "Hf", "Hf", "Hf", "Hf", "Hf", "Hf", "Si", "Si", "Si", "Hf", "Hf", "Hf", "Si", "Si", "Si", "Ti", "Ti", "Ti", "Ti", "Ti", "Ti", "Ti", "Ti", "Ti", "Ti", "Al", "Al", "Al", "Al", "Al", "Al", "Al", "Al", "Al", "Al", "Ti", "Ti", "Ti", "Ti", "Ti", "Ti", "Ti", "Ti", "Ti", "Ti", "Al", "Al", "Al", "Al", "Al", "Al", "Al", "Al", "Al", "Al", "Ti", "Ti", "Ti", "Ti", "Ti", "Ti", "Ti", "Ti", "Ti", "Ti", "Al", "Al", "Al", "Al", "Al", "Al", "Al", "Al", "Al", "Al", "Ti", "Ti", "Ti", "Ti", "Ti", "Ti", "Ti", "Ti", "Ti", "Ti", "Al", "Al", "Al", "Al", "Al", "Al", "Al", "Al", "Al", "Al"], "positions_angstrom": [[-7.688, -6.635, 5.5], [-1.683, -0.464, 5.5], [-5.876, -12.806, 5.5], [-2.4, -6.134, 6.208], [-6.593, -18.476, 6.208], [-8.405, -12.305, 6.208], [-2.759, -10.811, 6.098], [-4.571, -4.64, 6.098], [-8.764, -16.982, 6.098], [-8.46, -8.987, 6.578], [-2.455, -2.816, 6.578], [-6.648, -15.158, 6.578], [-5.407, -10.435, 6.808], [-7.219, -4.265, 6.808], [-3.595, -16.606, 6.808], [-3.293, -8.578, 6.83], [-5.105, -2.407, 6.83], [-9.298, -14.749, 6.83], [-5.491, -7.006, 7.178], [-7.303, -0.835, 7.178], [-3.679, -13.176, 7.178], [-8.043, -6.695, 7.841], [-2.038, -0.524, 7.841], [-6.232, -12.865, 7.841], [-7.611, -10.888, 8.232], [-1.606, -4.717, 8.232], [-5.799, -17.059, 8.232], [-2.402, -10.596, 8.848], [-4.214, -4.425, 8.848], [-8.407, -16.767, 8.848], [-4.62, -9.064, 8.978], [-6.431, -2.893, 8.978], [-2.808, -15.235, 8.978], [-2.412, -7.248, 9.264], [-4.224, -1.077, 9.264], [-8.417, -13.418, 9.264], [-7.173, -8.58, 9.541], [-1.219, -2.428, 9.57], [-5.384, -14.763, 9.573], [-5.008, -6.837, 9.814], [-6.84, -0.637, 9.852], [-3.172, -13.001, 9.875], [-5.361, -11.434, 9.994], [-7.201, -5.265, 9.989], [-3.613, -17.605, 10.029], [-7.978, -11.132, 10.549], [-2.011, -4.948, 10.558], [-6.241, -17.315, 10.601], [-1.507, -9.157, 10.944], [-3.474, -3.027, 10.974], [-7.606, -15.328, 10.96], [-4.045, -8.805, 11.678], [-6.071, -2.604, 11.659], [-2.372, -15.061, 11.729], [-6.292, -7.274, 11.876], [-0.441, -1.114, 11.83], [-4.496, -13.426, 11.878], [-2.266, -11.682, 12.107], [-4.165, -5.584, 11.992], [-8.433, -17.86, 12.123], [-1.103, -6.794, 12.322], [-3.074, -0.746, 12.373], [-7.122, -12.968, 12.3], [-4.833, -11.212, 12.725], [-6.814, -5.009, 12.688], [-3.307, -17.502, 12.877], [-7.015, -9.754, 12.579], [-1.305, -3.526, 12.626], [-5.408, -15.846, 12.619], [-1.732, -9.204, 13.245], [-4.079, -3.263, 13.244], [-7.972, -15.43, 13.25], [-10.393, -19.877, 14.485], [-12.501, -25.846, 14.92], [-8.588, -22.129, 14.798], [-12.53, -18.198, 15.032], [-13.959, -31.383, 14.554], [-10.214, -27.486, 15.132], [-14.13, -23.756, 14.92], [-11.614, -32.867, 15.001], [-16.018, -29.5, 15.017], [-9.26, -35.158, 15.082], [-12.031, -35.73, 14.942], [-11.353, -23.083, 15.165], [-7.575, -19.339, 14.657], [-14.268, -34.059, 15.012], [-13.251, -28.685, 15.012], [-9.423, -24.854, 14.908], [-13.022, -20.847, 15.005], [-10.904, -30.19, 14.688], [-15.244, -26.695, 14.69], [-8.768, -32.357, 14.938], [-10.552, -36.162, 17.252], [-9.639, -23.156, 17.262], [-13.876, -19.432, 17.225], [-12.702, -34.278, 17.219], [-11.308, -28.709, 17.249], [-7.654, -25.042, 17.114], [-11.714, -21.27, 17.243], [-9.273, -30.622, 17.205], [-13.456, -26.917, 17.205], [-14.874, -32.42, 17.179], [-10.969, -18.537, 17.196], [-12.62, -24.094, 17.258], [-8.914, -20.386, 17.09], [-15.524, -35.198, 17.292], [-14.207, -29.702, 17.24], [-10.589, -25.89, 17.254], [-14.646, -22.201, 17.175], [-12.094, -31.445, 17.206], [-8.446, -27.808, 17.252], [-9.9, -33.379, 17.222], [-9.422, -18.75, 19.522], [-10.918, -24.304, 19.522], [-7.315, -20.602, 19.522], [-13.91, -35.411, 19.522], [-12.414, -29.858, 19.522], [-8.811, -26.155, 19.522], [-13.025, -22.453, 19.522], [-10.307, -31.709, 19.522], [-14.521, -28.006, 19.522], [-16.017, -33.56, 19.522], [-12.277, -19.676, 19.522], [-13.773, -25.23, 19.522], [-10.17, -21.527, 19.522], [-16.765, -36.337, 19.522], [-15.269, -30.783, 19.522], [-11.666, -27.081, 19.522], [-8.063, -23.378, 19.522], [-13.162, -32.635, 19.522], [-9.559, -28.932, 19.522], [-11.055, -34.486, 19.522], [-10.588, -19.948, 21.83], [-12.084, -25.502, 21.83], [-8.481, -21.8, 21.83], [-12.694, -18.097, 21.83], [-13.58, -31.056, 21.83], [-9.977, -27.353, 21.83], [-14.191, -23.651, 21.83], [-11.473, -32.907, 21.83], [-15.687, -29.205, 21.83], [-9.366, -34.758, 21.83], [-12.221, -35.684, 21.83], [-11.336, -22.725, 21.83], [-7.733, -19.023, 21.83], [-14.328, -33.833, 21.83], [-12.832, -28.279, 21.83], [-9.229, -24.576, 21.83], [-13.443, -20.874, 21.83], [-10.725, -30.13, 21.83], [-14.939, -26.428, 21.83], [-8.618, -31.982, 21.83]]}, "structure_relaxed_by_DFT": {"cell_angstrom": [[-7.817, 0.0, 0.0], [-2.382, -18.512, 0.0], [0.0, 0.0, 27.33]], "elements": ["Si", "Si", "Si", "Hf", "Hf", "Hf", "Si", "Si", "Si", "Hf", "Hf", "Hf", "Hf", "Hf", "Hf", "Si", "Si", "Si", "Hf", "Hf", "Hf", "Si", "Si", "Si", "Si", "Si", "Si", "Hf", "Hf", "Hf", "Si", "Si", "Si", "Hf", "Hf", "Hf", "Hf", "Hf", "Hf", "Si", "Si", "Si", "Hf", "Hf", "Hf", "Si", "Si", "Si", "Si", "Si", "Si", "Hf", "Hf", "Hf", "Si", "Si", "Si", "Hf", "Hf", "Hf", "Hf", "Hf", "Hf", "Si", "Si", "Si", "Hf", "Hf", "Hf", "Si", "Si", "Si", "Ti", "Ti", "Ti", "Ti", "Ti", "Ti", "Ti", "Ti", "Ti", "Ti", "Al", "Al", "Al", "Al", "Al", "Al", "Al", "Al", "Al", "Al", "Ti", "Ti", "Ti", "Ti", "Ti", "Ti", "Ti", "Ti", "Ti", "Ti", "Al", "Al", "Al", "Al", "Al", "Al", "Al", "Al", "Al", "Al", "Ti", "Ti", "Ti", "Ti", "Ti", "Ti", "Ti", "Ti", "Ti", "Ti", "Al", "Al", "Al", "Al", "Al", "Al", "Al", "Al", "Al", "Al", "Ti", "Ti", "Ti", "Ti", "Ti", "Ti", "Ti", "Ti", "Ti", "Ti", "Al", "Al", "Al", "Al", "Al", "Al", "Al", "Al", "Al", "Al"], "positions_angstrom": [[-7.688, -6.635, 5.5], [-1.683, -0.464, 5.5], [-5.876, -12.806, 5.5], [-2.4, -6.134, 6.208], [-6.593, -18.476, 6.208], [-8.405, -12.305, 6.208], [-2.759, -10.811, 6.098], [-4.571, -4.64, 6.098], [-8.764, -16.982, 6.098], [-8.46, -8.987, 6.578], [-2.455, -2.816, 6.578], [-6.648, -15.158, 6.578], [-5.407, -10.435, 6.808], [-7.219, -4.265, 6.808], [-3.595, -16.606, 6.808], [-3.293, -8.578, 6.83], [-5.105, -2.407, 6.83], [-9.298, -14.749, 6.83], [-5.491, -7.006, 7.178], [-7.303, -0.835, 7.178], [-3.679, -13.176, 7.178], [-8.043, -6.695, 7.841], [-2.038, -0.524, 7.841], [-6.232, -12.865, 7.841], [-7.611, -10.888, 8.232], [-1.606, -4.717, 8.232], [-5.799, -17.059, 8.232], [-2.402, -10.596, 8.848], [-4.214, -4.425, 8.848], [-8.407, -16.767, 8.848], [-4.62, -9.064, 8.978], [-6.431, -2.893, 8.978], [-2.808, -15.235, 8.978], [-2.412, -7.248, 9.264], [-4.224, -1.077, 9.264], [-8.417, -13.418, 9.264], [-7.172, -8.586, 9.533], [-1.222, -2.438, 9.561], [-5.377, -14.771, 9.562], [-5.007, -6.818, 9.814], [-6.836, -0.63, 9.834], [-3.174, -12.996, 9.865], [-5.358, -11.44, 9.974], [-7.218, -5.266, 9.962], [-3.614, -17.61, 10.002], [-7.976, -11.139, 10.551], [-2.036, -4.961, 10.57], [-6.239, -17.322, 10.592], [-1.52, -9.162, 10.937], [-3.487, -3.008, 10.977], [-7.622, -15.325, 10.949], [-4.055, -8.795, 11.7], [-6.092, -2.612, 11.662], [-2.394, -15.05, 11.725], [-6.323, -7.282, 11.86], [-0.457, -1.107, 11.789], [-4.52, -13.449, 11.874], [-2.282, -11.684, 12.086], [-4.208, -5.565, 12.01], [-8.439, -17.868, 12.101], [-1.119, -6.811, 12.336], [-3.07, -0.741, 12.364], [-7.148, -12.996, 12.3], [-4.842, -11.232, 12.699], [-6.863, -5.014, 12.644], [-3.305, -17.489, 12.851], [-7.023, -9.768, 12.564], [-1.32, -3.52, 12.628], [-5.428, -15.869, 12.605], [-1.742, -9.226, 13.238], [-4.095, -3.24, 13.256], [-8.007, -15.461, 13.229], [-10.385, -19.848, 14.405], [-12.531, -25.873, 14.894], [-8.596, -22.141, 14.732], [-12.518, -18.183, 15.001], [-13.938, -31.372, 14.52], [-10.212, -27.451, 15.088], [-14.071, -23.714, 14.904], [-11.605, -32.833, 14.958], [-16.023, -29.511, 14.984], [-9.266, -35.15, 15.058], [-12.008, -35.714, 14.908], [-11.347, -23.104, 15.134], [-7.559, -19.338, 14.614], [-14.237, -34.052, 14.957], [-13.277, -28.671, 14.986], [-9.411, -24.839, 14.863], [-12.983, -20.829, 14.975], [-10.903, -30.156, 14.634], [-15.26, -26.685, 14.694], [-8.753, -32.355, 14.921], [-10.54, -36.163, 17.244], [-9.627, -23.155, 17.236], [-13.867, -19.429, 17.21], [-12.698, -34.293, 17.174], [-11.287, -28.688, 17.228], [-7.653, -25.042, 17.077], [-11.716, -21.292, 17.216], [-9.28, -30.629, 17.179], [-13.448, -26.913, 17.196], [-14.865, -32.422, 17.152], [-10.956, -18.545, 17.162], [-12.616, -24.091, 17.236], [-8.902, -20.386, 17.03], [-15.502, -35.192, 17.246], [-14.208, -29.697, 17.214], [-10.566, -25.884, 17.228], [-14.655, -22.193, 17.153], [-12.086, -31.438, 17.172], [-8.436, -27.802, 17.214], [-9.894, -33.381, 17.184], [-9.421, -18.743, 19.477], [-10.917, -24.297, 19.477], [-7.314, -20.594, 19.477], [-13.909, -35.404, 19.477], [-12.413, -29.85, 19.477], [-8.81, -26.148, 19.477], [-13.024, -22.446, 19.477], [-10.306, -31.702, 19.477], [-14.52, -27.999, 19.477], [-16.016, -33.553, 19.477], [-12.276, -19.669, 19.477], [-13.772, -25.222, 19.477], [-10.169, -21.52, 19.477], [-16.764, -36.33, 19.477], [-15.268, -30.776, 19.477], [-11.665, -27.074, 19.477], [-8.062, -23.371, 19.477], [-13.161, -32.627, 19.477], [-9.558, -28.925, 19.477], [-11.054, -34.478, 19.477], [-10.587, -19.941, 21.785], [-12.083, -25.495, 21.785], [-8.48, -21.792, 21.785], [-12.694, -18.09, 21.785], [-13.579, -31.049, 21.785], [-9.976, -27.346, 21.785], [-14.19, -23.644, 21.785], [-11.472, -32.9, 21.785], [-15.686, -29.198, 21.785], [-9.365, -34.751, 21.785], [-12.22, -35.677, 21.785], [-11.335, -22.718, 21.785], [-7.732, -19.016, 21.785], [-14.327, -33.826, 21.785], [-12.831, -28.272, 21.785], [-9.228, -24.569, 21.785], [-13.442, -20.867, 21.785], [-10.724, -30.123, 21.785], [-14.938, -26.421, 21.785], [-8.617, -31.974, 21.785]]}, "notes_on_the_results": {"warnings": ["By PET-MAD's energies of known phases, these two would react, by 0.05 eV an atom. This is their contact before any new phase has grown."]}, "run_times": ["search of a film's placings with PET-MAD (152 atoms): 102 s on 16 vCPUs (Intel Xeon).", "r²SCAN+rVV10 relaxation of a slab, 5 runs (72 to 152 atoms): 87 to 797 s each on 16 vCPUs (AMD EPYC, Intel Xeon)."]}